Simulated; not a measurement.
{"formula": "Hf2Ni2Sb", "space_group": "P4/mbm", "property": "Bader charges", "method": {"name": "r²SCAN, with Bader's analysis of the density", "program": "our DFT code", "known_error": "In our tests on over 100 crystals, our DFT code's and VASP's mean charges of an element differed by 0.01 e in the median, and by about 0.3 e at most, in perchlorates, where our DFT code's match a calculation with all the electrons."}, "notes": ["A Bader charge is not an oxidation state: in a salt it's usually smaller, and in an alloy it also counts how the atoms share the space.", "Our own script averages the atoms' charges, and gives any maximum of the density on a bond between two like atoms of a non-metal or metalloid to those atoms.", "Electrons between the atoms, as in an electride, count as an atom's unless the density has a maximum there.", "The values leave out spin–orbit coupling."], "structure": {"cell": {"a": 6.754, "c": 3.671}, "sites": [["Hf", "4g", 0.1655, 0.6655, 0], ["Ni", "4h", 0.3736, 0.8736, 0.5], ["Sb", "2b", 0, 0, 0.5]], "relaxed_in": "r²SCAN", "starting_structure": "a calculated one from the Open Quantum Materials Database"}, "values": {"mean_charges_e": {"Hf": 1.56, "Ni": -1.16, "Sb": -0.79}, "mean_basin_volumes_Å3": {"Hf": 14.1, "Ni": 15.8, "Sb": 24.0}}, "ground_state": {"method": "r²SCAN", "program": "our DFT code", "energy_above_hull_meV_per_atom": 21, "magnetic_order": "none"}, "run_times": {"this_property": ["Our DFT code, r²SCAN single point with Bader charges (10 atoms, 512 k-points): 57 s on 4 vCPUs (Intel Xeon)."]}}